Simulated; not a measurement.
{"formula": "LaAuO", "space_group": "P4/nmm", "property": "Seebeck coefficient against doping and temperature", "of": {"carriers": "holes"}, "method": {"name": "Boltzmann equation at a constant relaxation time, on r²SCAN's bands with spin–orbit coupling", "program": "The DFT code and BoltzTraP2 26.3.1", "known_error": "In our tests on 18 doped crystals with gaps under 1 eV in r²SCAN, it missed 76 measured coefficients by 24 μV/K in the median, and nine in ten by under 100."}, "notes": ["BoltzTraP2 interpolated the bands from 369 k-points that symmetry leaves distinct, and misses further points near the edges by about 1 meV.", "The undoped values hang on the gap, and the coefficient above all on the assumption that electrons and holes have the same relaxation time. At 300 K they hold only for a perfect crystal, since a real one's defects can outnumber so few carriers.", "Each mass is that of one parabolic band with as many holes and the same conductivity or Seebeck coefficient. Those are of the holes alone, and count the undoped crystal's own among them.", "The values without an axis are for grains of all orientations side by side.", "While one sign of carrier conducts, the coefficient depends on how the relaxation time changes with energy, and not on its length. The second set of values has scattering in proportion to the density of states, which in doped crystals missed measurements by more, nearly always falling short, and sometimes had the wrong sign.", "Doping only moves the Fermi level in the static crystal's bands, which is crude at 10²¹ per cm³. Phonon drag and polarons are left out, and whether the crystal can be so doped or so heated isn't calculated."], "caution": "Some of these results are doubtful; see the notes after them.", "values": {"net_doping_per_cm3": [1e+18, 1e+19, 1e+20, 1e+21], "seebeck_coefficient_microvolt_per_K": {"300 K": [511, 314, 132, 70], "600 K": [-57, 362, 232, 125], "900 K": [-143, -22, 284, 167]}, "seebeck_coefficient_with_scattering_by_density_of_states_microvolt_per_K": {"300 K": [470, 274, 95, -19], "600 K": [-119, 290, 158, 24], "900 K": [-233, -151, 170, 72]}, "seebeck_coefficient_by_axis_microvolt_per_K": {"a": {"300 K": [549, 353, 168, 112], "600 K": [-349, 311, 311, 178], "900 K": [-265, -178, 324, 216]}, "c": {"300 K": [503, 306, 122, 29], "600 K": [510, 385, 196, 59], "900 K": [407, 385, 250, 88]}}, "conductivity_over_relaxation_time_1e18_per_ohm_m_s": {"300 K": [0.043, 0.43, 4.0, 27], "600 K": [0.17, 0.39, 3.4, 26], "900 K": [1.3, 1.2, 3.1, 25]}, "conductivity_over_relaxation_time_by_axis_1e18_per_ohm_m_s": {"a": {"300 K": [0.011, 0.11, 1.3, 20], "600 K": [0.17, 0.18, 1.6, 22], "900 K": [1.6, 1.3, 2.1, 23]}, "c": {"300 K": [0.11, 1.1, 9.4, 40], "600 K": [0.17, 0.8, 7.1, 35], "900 K": [0.69, 0.97, 5.0, 29]}}, "undoped_seebeck_coefficient_microvolt_per_K": {"300 K": -267, "600 K": -198, "900 K": -155}, "undoped_seebeck_coefficient_with_scattering_by_density_of_states_microvolt_per_K": {"300 K": -207, "600 K": -242, "900 K": -240}, "undoped_seebeck_coefficient_by_axis_microvolt_per_K": {"a": {"300 K": -778, "600 K": -419, "900 K": -272}, "c": {"300 K": 889, "600 K": 529, "900 K": 408}}, "undoped_conductivity_over_relaxation_time_1e18_per_ohm_m_s": {"300 K": 0.00098, "600 K": 0.18, "900 K": 1.3}, "undoped_conductivity_over_relaxation_time_by_axis_1e18_per_ohm_m_s": {"a": {"300 K": 0.001, "600 K": 0.21, "900 K": 1.6}, "c": {"300 K": 0.0009, "600 K": 0.13, "900 K": 0.66}}, "undoped_carriers_of_each_sign_per_cm3": {"300 K": 8200000000000000.0, "600 K": 1.6e+18, "900 K": 1.2e+19}, "fermi_level_below_the_valence_band_top_eV": {"300 K": [-0.09, -0.03, 0.05, 0.23], "600 K": [-0.21, -0.12, 0.01, 0.2], "900 K": [-0.23, -0.2, -0.06, 0.17]}, "conductivity_mass_in_electron_masses": {"300 K": [0.65, 0.66, 0.71, 1.1], "600 K": [0.78, 0.79, 0.83, 1.1], "900 K": [0.93, 0.93, 0.95, 1.1]}, "seebeck_mass_in_electron_masses": {"300 K": [1.1, 1.1, 1.1, 2.4], "600 K": [1.3, 1.3, 1.4, 2.4], "900 K": [1.7, 1.7, 1.8, 2.4]}, "highest_power_factor_over_relaxation_time_1e10_W_per_m_K2_s": {"300 K": 13, "600 K": 41, "900 K": 71}, "doping_at_that_power_factor_per_cm3": {"300 K": 1e+21, "600 K": 1e+21, "900 K": 1e+21}, "seebeck_coefficient_at_that_power_factor_microvolt_per_K": {"300 K": 70, "600 K": 125, "900 K": 167}, "with_a_coefficient_of_at_least_100_microvolt_per_K": {"highest_power_factor_over_relaxation_time_1e10_W_per_m_K2_s": {"300 K": 7.0}, "doping_at_that_power_factor_per_cm3": {"300 K": 7e+19}, "seebeck_coefficient_at_that_power_factor_microvolt_per_K": {"300 K": 156}}, "gap_of_these_bands_eV": 0.44}, "structure": {"origin_choice": 2, "cell": {"a": 4.05, "c": 7.562}, "sites": [["La", "2c", 0.25, 0.25, 0.1633], ["Au", "2c", 0.25, 0.25, 0.587], ["O", "2a", 0.75, 0.25, 0]], "relaxed_in": "r²SCAN", "starting_structure": "a calculated one, made by putting other elements into a structure from the Materials Project or the Crystallography Open Database and relaxing it with the learned potential PET-OMat"}, "ground_state": {"method": "r²SCAN", "program": "dft", "energy_above_hull_meV_per_atom": 0, "magnetic_order": "none"}, "notes_on_the_results": {"notes": ["The undoped crystal's own electrons and holes change the coefficient by 10 μV/K or more up to 10¹⁹ per cm³ at 600 K and up to 10²⁰ at 900 K, and the second set's often at heavier doping and lower temperature too. Those values, of which some even have their sign reversed, hang on the gap, and on giving electrons and holes the same relaxation time. r²SCAN usually makes a gap too narrow. HSE06 gives these bands a gap of 0.34 eV.", "The bands have a gap of 0.44 eV, against a gap of 0.49 eV without spin–orbit coupling. r²SCAN puts empty f bands too low and filled ones too high, so these results would be unreliable if the narrow f bands of La lay near a band edge, which this calculation doesn't tell.", "Within 0.3 eV of their top, the valence bands have maxima at Γ (one valley) and at a point near k = (0.23, 0.23, 0.5) (4 valleys, 0.20 eV lower). Here k is in the reciprocal axes of the conventional cell. Valleys with a barrier of under 15 meV between them count as one.", "The highest power factor is sought among the dopings of 10¹⁷ to 10²¹ per cm³ that give the coefficient the carriers' own sign, and leave the Fermi level within 0.5 eV of the gap. At 300, 600 and 900 K it is still rising at one of those limits. At 300 K its coefficient is under 100 μV/K in size, so the carriers' own conduction of heat would leave a poor thermoelectric.", "The remaining notes are on the crystal's structure and ground state.", "In r²SCAN, a gap as narrow as this crystal's is often half the real one, or less."]}, "run_times": {"this_property": ["r²SCAN+SOC single point with band energies, 4 runs (6 atoms, 150 k-points): from 9 s (bands at 40 k-points) to 21 s (bands at 142 k-points) on 16 vCPUs (Intel Xeon), summing to 64 s.", "BoltzTraP2, band interpolation and Boltzmann transport (6 atoms, 4 bands, 369 irreducible k-points): 14 s on 4 vCPUs (AMD EPYC).", "BoltzTraP2, band interpolation and search for valleys (6 atoms, 4 bands, 369 irreducible k-points): 14 s on 4 vCPUs (AMD EPYC).", "Together these used 19 vCPU-minutes."]}}